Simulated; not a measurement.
{"material": "amorphous SiO₂/largely crystalline HfO₂ with an oxide layer of 75% Sr and 25% Ga", "family": "dipole layers between amorphous silica and largely crystalline hafnia", "design": {"dopant": "Sr", "codopant": "Ga", "share": 25}, "added_cations_1e14_per_cm2": {"Ga": 1.81, "Sr": 5.44}, "method": "Learned potentials made this structure. NEP89 quenched the two films, and PET-MAD relaxed them, and then, with every mass set to 25 u, melted the middle of the stack at 5000 K, held it at 3200 K for 4.5 ps, cooled it to 1400 K in 9 ps and then to 100 K, and relaxed it. r²SCAN at 500 eV (PAW, Γ point, dipole correction) then relaxed it for up to 12 steps, towards 0.12 eV/Å. Atoms tagged 0 stayed where the potentials put them, and those tagged 2 moved as one body. The undoped stacks' and crystalline oxides' values were calculated beforehand in the DFT code, with the same PAW files. A threshold shift is the vacuum step of a blank, which is the same stack with a layer of HfO₂, less this stack's.", "check_against_measurements": "This method missed its check: for six elements, differences between mean shifts were 0.32 V off, where 0.25 was allowed and predicting no change gives 0.44. That supports a large change's direction, and not its size. The other quantities are unchecked. No measured shift was compared for Ga. Measured with Sr alone, in other stacks: the most negative of five caps of unknown dose (Kirsch et al., Applied Physics Letters, 2008), whose shifts were 0.25 to 0.6 V in size (Sivasubramani et al., VLSI Symposium 2007).", "limits": "There is no silicon channel, gate metal or fixed charge, and the layer was put at the interface by hand. The potentials have no explicit long-range electrostatics. PET-MAD's energies favour large dipoles more than r²SCAN's do, so it probably exaggerates differences between layers. The slab's free faces can set its gap. The melt's height is fixed by an assumed volume for each oxide, which the added thickness mostly repeats.", "note": "This is one small glass. Its step scatters from glass to glass by 0.6 to 1.2 V, depending on the layer, so only the mean of many is a prediction. A state's shares are as the DFT code divides it among the atoms, and another division would give other shares.", "zero_of_the_shifts": "The blank only adds HfO₂ to HfO₂, which should shift nothing, yet its vacuum step lies 0.26 ± 0.05 V from that of the stack with no layer, for an unknown cause. So the zero of these shifts is unsure by about that much, and those from the blank were mostly more negative than the measured ones.", "threshold_shift_of_all_cells_V": {"mean": -0.777, "standard_error": 0.074, "cells": 128, "mean_from_the_stack_with_no_layer": -0.512}, "r2SCAN": {"vacuum_step_hafnia_less_silica_eV": -1.22, "slab_gap_eV": 4.059, "highest_filled_state_shares": {"O": 0.95, "Si": 0.01, "Hf": 0.04, "Ga": 0.0, "Sr": 0.0}, "lowest_empty_state_shares": {"O": 0.44, "Si": 0.0, "Hf": 0.55, "Ga": 0.0, "Sr": 0.0}, "threshold_shift_V": -0.783, "largest_force_left_eV_per_angstrom": 0.112, "dopants": {"Ga": {"effective_coordination_number": 3.96, "oxygen_bond_angstrom": 1.851, "share_of_its_oxygens_on_Si": 0.38, "share_of_its_oxygens_on_Hf": 0.62}, "Sr": {"effective_coordination_number": 5.81, "oxygen_bond_angstrom": 2.557, "share_of_its_oxygens_on_Si": 0.67, "share_of_its_oxygens_on_Hf": 0.43}}, "Si_O_Si_bridges": 42, "oxygens_on_one_Si": 13, "O_O_bonds": 0}, "structure_from_the_learned_potentials": {"cell_angstrom": [10.5, 10.5, 30.0], "elements": "O O Si O Si Si Si O O O O Si O O O O O O O Si O Si O Si O Si Si O O Si O Si O O O O O Si O O Si O Si Si O O Si O O O O Si Si O O O Si O Si O O O O O O O O Si O Si Si O Hf O O Hf O Hf O O Hf O Hf O O O O O Hf Hf O O Hf O O O O Hf O O Hf O O O O O O O Hf Hf O O O O Hf O Hf O Hf Hf O O Hf Hf Hf O O Hf O O Hf O Hf O O O O Hf O Hf O O O O Ga O O Sr O Sr Sr Sr O Ga O O O O Sr Sr O", "tags": "01110001101101101001010101101101101111000100010111111011000110001001110122111111122221211221121121211211112212212122222112221121222221112211212111111111111111111", "positions_angstrom": [[1.367, 3.552, 9.378], [10.097, 4.369, 11.374], [6.888, 4.848, 9.879], [3.921, 4.821, 12.83], [2.68, 0.043, 7.583], [1.785, 3.06, 7.882], [7.221, 2.867, 6.267], [4.638, 9.208, 13.522], [9.016, 10.156, 11.261], [1.906, 1.447, 7.815], [6.657, 9.021, 11.782], [5.185, 8.375, 12.228], [5.672, 4.278, 8.97], [7.806, 3.665, 15.588], [5.977, 4.928, 14.148], [3.459, 10.0, 8.929], [1.543, 4.32, 13.756], [0.466, 3.497, 6.957], [2.461, 7.602, 8.909], [1.486, 4.172, 15.367], [6.526, 1.433, 5.866], [0.356, 6.703, 16.495], [8.234, 2.994, 7.619], [7.452, 10.166, 10.869], [9.153, 5.465, 6.889], [5.498, 5.095, 12.515], [0.539, 1.165, 15.635], [6.089, 9.77, 7.1], [6.8, 1.11, 11.12], [6.81, 2.117, 12.398], [8.081, 5.749, 9.207], [0.028, 9.498, 11.222], [1.324, 2.55, 11.757], [5.876, 3.805, 6.48], [2.914, 1.197, 13.449], [10.493, 8.273, 12.239], [6.085, 5.615, 11.054], [1.076, 3.896, 10.926], [10.291, 7.312, 8.202], [7.688, 7.738, 7.677], [4.943, 3.433, 7.79], [0.382, 1.046, 13.987], [8.811, 6.591, 8.01], [9.366, 3.856, 6.737], [3.839, 0.305, 6.435], [4.017, 8.414, 11.074], [5.399, 0.698, 6.832], [2.468, 6.826, 13.597], [8.364, 5.136, 13.232], [5.806, 3.384, 12.274], [5.503, 6.921, 12.862], [7.509, 4.921, 14.732], [8.703, 3.985, 12.033], [5.242, 8.067, 8.89], [7.785, 3.793, 10.695], [1.243, 2.649, 15.846], [3.756, 8.474, 9.461], [8.5, 3.417, 5.347], [6.584, 8.789, 8.267], [1.938, 5.206, 11.336], [7.585, 6.362, 15.565], [1.533, 9.385, 7.286], [3.312, 3.668, 7.58], [7.314, 9.8, 9.316], [6.286, 1.288, 13.659], [0.505, 9.265, 9.679], [5.182, 1.82, 8.022], [1.497, 1.315, 12.768], [8.362, 2.575, 12.743], [2.414, 5.422, 12.875], [1.046, 8.33, 8.465], [1.169, 0.012, 11.811], [8.452, 9.64, 23.118], [4.954, 0.575, 24.646], [10.251, 3.83, 18.986], [3.377, 5.333, 17.788], [1.869, 6.982, 17.148], [2.589, 7.218, 20.764], [3.1, 8.421, 19.376], [6.553, 0.038, 18.96], [0.027, 2.617, 20.545], [10.199, 5.508, 22.837], [1.447, 4.389, 23.122], [3.202, 0.252, 22.834], [3.2, 5.499, 22.828], [5.9, 6.701, 20.272], [10.202, 0.257, 22.826], [8.774, 1.697, 20.3], [2.216, 9.156, 17.578], [6.701, 6.975, 24.219], [1.449, 0.574, 24.647], [0.658, 6.91, 20.343], [5.375, 9.862, 17.294], [1.447, 3.016, 24.597], [3.394, 3.497, 18.407], [1.808, 1.616, 20.287], [4.946, 3.017, 24.6], [9.632, 5.706, 19.459], [3.199, 2.973, 22.64], [5.046, 9.55, 20.997], [6.658, 4.854, 20.292], [8.448, 5.828, 24.653], [3.122, 5.654, 19.757], [1.432, 4.107, 21.075], [1.546, 9.436, 21.082], [4.534, 1.615, 20.577], [10.2, 8.231, 22.64], [6.7, 8.229, 22.636], [6.748, 8.446, 20.199], [10.201, 6.978, 24.225], [4.95, 5.826, 24.642], [7.72, 5.292, 18.539], [10.202, 2.981, 22.639], [8.538, 4.652, 20.997], [3.201, 6.972, 24.215], [3.2, 8.225, 22.632], [10.202, 1.724, 24.22], [6.702, 0.256, 22.829], [6.701, 1.722, 24.224], [3.244, 3.32, 20.369], [8.343, 9.67, 21.0], [8.452, 0.574, 24.646], [1.45, 9.639, 23.118], [3.201, 1.722, 24.225], [10.151, 8.763, 20.424], [4.896, 4.274, 21.088], [8.45, 8.269, 24.592], [3.291, 0.048, 20.291], [4.95, 8.267, 24.59], [8.452, 3.016, 24.594], [4.95, 4.384, 23.122], [6.701, 5.504, 22.83], [8.451, 4.391, 23.124], [5.164, 5.829, 17.24], [6.598, 2.99, 19.422], [0.341, 9.285, 18.624], [1.453, 8.268, 24.591], [4.952, 9.638, 23.118], [6.74, 8.18, 18.075], [6.726, 1.364, 20.452], [1.453, 5.827, 24.648], [6.739, 9.329, 15.672], [6.696, 2.977, 22.643], [8.619, 7.422, 20.06], [6.902, 6.456, 17.366], [9.79, 6.718, 17.708], [1.517, 10.406, 16.111], [4.368, 2.724, 14.585], [0.349, 5.167, 15.938], [8.412, 2.793, 17.623], [4.5, 6.873, 15.042], [8.927, 9.273, 17.004], [3.542, 0.083, 18.32], [5.712, 10.346, 14.54], [9.665, 1.023, 16.432], [5.005, 0.785, 15.995], [3.93, 8.652, 16.592], [10.427, 7.855, 15.442], [1.854, 9.069, 13.848], [8.654, 7.695, 13.583], [2.957, 4.648, 15.875]]}, "structure_after_r2SCAN": {"cell_angstrom": [10.5, 10.5, 30.0], "elements": "O O Si O Si Si Si O O O O Si O O O O O O O Si O Si O Si O Si Si O O Si O Si O O O O O Si O O Si O Si Si O O Si O O O O Si Si O O O Si O Si O O O O O O O O Si O Si Si O Hf O O Hf O Hf O O Hf O Hf O O O O O Hf Hf O O Hf O O O O Hf O O Hf O O O O O O O Hf Hf O O O O Hf O Hf O Hf Hf O O Hf Hf Hf O O Hf O O Hf O Hf O O O O Hf O Hf O O O O Ga O O Sr O Sr Sr Sr O Ga O O O O Sr Sr O", "tags": "01110001101101101001010101101101101111000100010111111011000110001001110122111111122221211221121121211211112212212122222112221121222221112211212111111111111111111", "positions_angstrom": [[1.367, 3.552, 9.378], [10.152, 4.311, 11.397], [6.919, 4.81, 9.873], [3.982, 4.756, 12.797], [2.68, 0.043, 7.583], [1.785, 3.06, 7.882], [7.221, 2.867, 6.267], [4.677, 9.17, 13.521], [9.033, 10.098, 11.284], [1.906, 1.447, 7.815], [6.673, 8.987, 11.761], [5.204, 8.348, 12.215], [5.672, 4.278, 8.97], [7.852, 3.616, 15.554], [6.02, 4.93, 14.164], [3.459, 10.0, 8.929], [1.624, 4.276, 13.736], [0.466, 3.497, 6.957], [2.461, 7.602, 8.909], [1.556, 4.157, 15.347], [6.526, 1.433, 5.866], [0.457, 6.704, 16.452], [8.234, 2.994, 7.619], [7.476, 10.139, 10.871], [9.153, 5.465, 6.889], [5.558, 5.067, 12.527], [0.614, 1.157, 15.608], [6.089, 9.77, 7.1], [6.837, 1.089, 11.111], [6.874, 2.069, 12.409], [8.081, 5.749, 9.207], [0.063, 9.477, 11.23], [1.45, 2.527, 11.729], [5.876, 3.805, 6.48], [3.0, 1.145, 13.422], [10.565, 8.239, 12.23], [6.143, 5.566, 11.063], [1.132, 3.876, 10.934], [10.291, 7.312, 8.202], [7.688, 7.738, 7.677], [4.943, 3.433, 7.79], [0.464, 1.07, 13.964], [8.811, 6.591, 8.01], [9.366, 3.856, 6.737], [3.839, 0.305, 6.435], [4.022, 8.416, 11.075], [5.399, 0.698, 6.832], [2.548, 6.787, 13.585], [8.395, 5.081, 13.211], [5.899, 3.358, 12.312], [5.521, 6.889, 12.828], [7.564, 4.889, 14.721], [8.744, 3.933, 12.019], [5.242, 8.067, 8.89], [7.844, 3.756, 10.661], [1.301, 2.643, 15.847], [3.756, 8.474, 9.461], [8.5, 3.417, 5.347], [6.584, 8.789, 8.267], [1.984, 5.194, 11.33], [7.684, 6.325, 15.547], [1.533, 9.385, 7.286], [3.312, 3.668, 7.58], [7.314, 9.8, 9.316], [6.343, 1.228, 13.652], [0.505, 9.265, 9.679], [5.182, 1.82, 8.022], [1.582, 1.294, 12.747], [8.432, 2.511, 12.714], [2.489, 5.383, 12.862], [1.046, 8.33, 8.465], [1.201, -0.002, 11.8], [8.585, 9.646, 23.09], [5.087, 0.581, 24.618], [10.39, 3.854, 18.944], [3.488, 5.311, 17.765], [1.975, 6.982, 17.088], [2.711, 7.228, 20.728], [3.205, 8.425, 19.336], [6.68, 0.05, 18.92], [0.169, 2.643, 20.51], [10.332, 5.514, 22.809], [1.58, 4.394, 23.094], [3.335, 0.258, 22.806], [3.333, 5.505, 22.8], [6.04, 6.702, 20.243], [10.335, 0.263, 22.798], [8.91, 1.736, 20.295], [2.322, 9.162, 17.538], [6.835, 6.981, 24.191], [1.583, 0.58, 24.619], [0.785, 6.925, 20.296], [5.478, 9.85, 17.29], [1.58, 3.022, 24.569], [3.556, 3.486, 18.388], [1.941, 1.627, 20.261], [5.08, 3.023, 24.573], [9.756, 5.727, 19.43], [3.332, 2.979, 22.612], [5.175, 9.558, 20.962], [6.792, 4.851, 20.269], [8.582, 5.833, 24.625], [3.229, 5.664, 19.72], [1.561, 4.129, 21.045], [1.674, 9.442, 21.054], [4.665, 1.617, 20.556], [10.333, 8.236, 22.612], [6.834, 8.235, 22.608], [6.879, 8.449, 20.18], [10.334, 6.984, 24.197], [5.084, 5.832, 24.614], [7.838, 5.29, 18.514], [10.335, 2.987, 22.611], [8.676, 4.682, 20.967], [3.335, 6.978, 24.187], [3.334, 8.231, 22.604], [10.336, 1.73, 24.192], [6.836, 0.262, 22.801], [6.835, 1.728, 24.196], [3.384, 3.329, 20.348], [8.471, 9.691, 20.975], [8.585, 0.58, 24.618], [1.584, 9.645, 23.09], [3.334, 1.728, 24.197], [10.278, 8.781, 20.394], [5.025, 4.283, 21.06], [8.584, 8.275, 24.564], [3.411, 0.06, 20.264], [5.083, 8.273, 24.562], [8.586, 3.022, 24.566], [5.084, 4.39, 23.094], [6.835, 5.51, 22.802], [8.584, 4.397, 23.096], [5.267, 5.826, 17.216], [6.734, 2.989, 19.408], [0.454, 9.298, 18.592], [1.586, 8.274, 24.563], [5.085, 9.644, 23.09], [6.824, 8.168, 18.054], [6.858, 1.361, 20.43], [1.586, 5.832, 24.62], [6.82, 9.265, 15.636], [6.829, 2.983, 22.615], [8.751, 7.455, 20.005], [7.008, 6.446, 17.345], [9.9, 6.719, 17.671], [1.599, 10.405, 16.072], [4.435, 2.688, 14.598], [0.425, 5.172, 15.885], [8.535, 2.8, 17.596], [4.558, 6.866, 15.033], [9.025, 9.259, 16.977], [3.648, 0.079, 18.291], [5.774, 10.289, 14.534], [9.735, 1.005, 16.396], [5.133, 0.77, 15.99], [4.024, 8.66, 16.551], [10.52, 7.858, 15.405], [1.928, 9.039, 13.826], [8.723, 7.657, 13.569], [3.028, 4.621, 15.863]]}, "run_times": ["melt and quench of 2 cells with the learned potential PET-MAD, 64 runs (161 atoms): 2,079 to 7,228 s each on 4 vCPUs (AMD EPYC, Intel Xeon).", "r²SCAN relaxation, 128 runs (161 atoms): 100 to 903 s each on 16 vCPUs (AMD EPYC, Intel Xeon).", "HSE06 single point, 4 runs (161 atoms): 386 to 603 s each on 16 vCPUs (AMD EPYC)."]}